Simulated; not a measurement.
{"material": "amorphous Ta₅₀Ti₂₂Ge₂₀Nb₈ oxide", "nominal_atomic_percent": {"Ge": 6.08, "Nb": 2.43, "O": 69.6, "Ta": 15.2, "Ti": 6.69}, "how_its_cells_were_made": "The learned potential PET-MAD-S 1.6 cooled 6 melts of about 102 atoms (starting temperature 3600 to 4400 K) at 79 to 97 K/ps, with its pressure corrected to DFT's, to 45% of their starting temperature, and then to 300 K in a few ps. VASP, in r²SCAN+rVV10 without spin, then relaxed each glass's atoms and volume at 0 K. Springs kept the hot anions from pairing. So fast a quench leaves more disorder than a real glass has, and the composition may really crystallise or unmix.", "cell": "Number 2 of 6. One cell's values scatter about the glass's.", "atoms_in_the_cell": {"Ge": 6, "Nb": 3, "O": 71, "Ta": 15, "Ti": 7}, "structure": {"method": "A learned potential's quench, last relaxed in r²SCAN+rVV10 by our DFT code.", "cubic_cell_side_angstrom": 11.398, "positions_angstrom": {"Ge": [[1.63, 6.58, 8.32], [2.27, 1.09, 0.13], [10.14, 7.14, 7.61], [8.46, 1.66, 7.04], [4.59, 2.52, 1.79], [8.3, 2.6, 3.37]], "Nb": [[11.28, 3.38, 4.33], [3.24, 6.77, 1.05], [1.6, 9.38, 1.46]], "O": [[2.73, 10.84, 4.83], [0.95, 1.72, 3.92], [0.72, 1.88, 0.12], [3.28, 2.44, 0.65], [8.87, 5.89, 2.96], [7.17, 2.64, 7.62], [0.36, 6.54, 7.11], [9.12, 2.73, 10.4], [10.68, 10.49, 5.0], [8.75, 3.23, 1.78], [9.98, 4.63, 5.33], [3.67, 5.43, 2.22], [8.35, 8.29, 0.9], [6.0, 10.02, 0.36], [3.19, 8.51, 2.0], [2.61, 0.3, 9.99], [0.87, 3.72, 6.11], [3.22, 11.06, 7.67], [9.76, 8.5, 3.46], [2.23, 11.16, 1.23], [6.39, 7.68, 2.32], [3.3, 2.02, 5.88], [4.45, 3.25, 3.36], [5.63, 7.95, 6.44], [5.57, 0.3, 5.7], [7.11, 1.34, 3.15], [1.3, 7.2, 1.23], [3.18, 4.71, 5.36], [6.57, 3.86, 9.87], [11.29, 9.23, 0.43], [7.43, 1.28, 0.33], [4.79, 7.23, 0.08], [8.09, 1.1, 5.45], [4.0, 7.07, 4.18], [8.8, 0.23, 7.99], [11.07, 4.33, 0.2], [0.92, 9.98, 3.09], [7.61, 7.47, 4.49], [10.24, 9.04, 7.16], [5.93, 3.37, 1.08], [7.56, 10.43, 2.73], [2.5, 5.12, 8.08], [6.05, 5.66, 4.48], [2.52, 9.01, 10.92], [5.62, 9.68, 4.2], [7.67, 3.84, 4.37], [4.65, 3.71, 7.47], [0.13, 3.9, 8.93], [9.75, 7.92, 9.23], [9.13, 10.0, 10.39], [8.23, 5.08, 0.3], [9.59, 5.47, 8.04], [0.86, 0.51, 6.44], [7.51, 9.11, 8.0], [11.23, 4.42, 2.88], [9.37, 7.12, 5.98], [7.38, 5.2, 6.68], [11.2, 1.18, 9.15], [8.05, 9.9, 5.45], [10.3, 6.66, 0.66], [9.89, 2.64, 7.11], [0.63, 6.75, 9.76], [9.88, 2.18, 4.0], [2.65, 7.97, 8.23], [5.68, 6.11, 8.48], [6.97, 7.75, 10.09], [4.78, 9.18, 9.05], [2.2, 2.3, 8.26], [2.45, 5.53, 11.22], [4.96, 0.77, 1.91], [1.03, 10.11, 8.71]], "Ta": [[6.28, 4.3, 8.04], [2.75, 3.57, 6.96], [5.65, 7.86, 4.53], [8.19, 5.56, 5.05], [2.82, 9.6, 9.23], [6.63, 0.08, 1.44], [1.33, 0.57, 8.23], [6.38, 8.19, 0.41], [9.1, 9.86, 8.53], [0.93, 11.34, 4.53], [4.33, 5.09, 4.01], [7.52, 3.33, 0.02], [6.99, 11.16, 4.56], [10.97, 2.74, 10.26], [5.99, 7.98, 8.36]], "Ti": [[9.89, 8.4, 11.12], [3.78, 0.32, 6.04], [9.69, 5.03, 1.42], [10.68, 4.26, 7.26], [0.68, 5.95, 11.35], [8.38, 7.66, 2.72], [9.61, 9.04, 5.23]]}}, "density": {"method": "The volume that VASP's r²SCAN+rVV10 gave after the learned potential's quench.", "known_error": "It was 4% from the measured density (root mean square) in 45 oxide glasses and dense films.", "g_per_cm3": 5.49}, "thermal_conductivity": {"method": "Calculated by the harmonic theory of Allen and Feldman, in r²SCAN+rVV10 without spin, by our plane-wave PAW DFT code. That relaxed the cell's atoms again at its volume, to 0.003 eV/Å, and found its force constants by perturbation theory, at 500 eV and Γ. They were interpolated to 4×4×4 wavevectors, with the long-ranged forces of the Born charges. A mode's diffusivity sums its couplings to the others by the heat flux, and we gave that sum's delta function a Gaussian's standard deviation of 1.1 meV, which is four spacings of the lower half of the modes. The modes have Bose–Einstein statistics, and the structure is frozen at every temperature. Anharmonicity, the long free paths of sound waves, any electrons' heat and a film's interfaces are left out.", "known_error": "It usually reads low, and it failed its check on films. For about 55 bulk oxide glasses at room temperature, it gave a median 0.8 of the measured value, and 0.65 to 1.1 for eight in ten. About a quarter of those were measured as diffusivities, which we multiplied by our own heat capacities. For 19 oxide and nitride films the median was 0.8 too, but that range was 0.5 to 1.6, and it predicted the changes between one laboratory's films no better than assuming none. In–Zn and In–Ga–Zn oxides read 0.45 to 0.75, and no oxide of Hf or Zr could be checked. Other temperatures are nearly unchecked, and the cold values can be much lower still, as Si₃N₄'s was at 100 K.", "at_300_k_w_per_m_k": 0.652, "along_x_y_and_z_at_300_k_w_per_m_k": [0.634, 0.654, 0.668], "by_temperature_w_per_m_k": {"100 K": 0.352, "150 K": 0.468, "200 K": 0.549, "250 K": 0.608, "300 K": 0.652, "400 K": 0.711, "500 K": 0.746, "600 K": 0.768}}, "dielectric_response": {"method": "Perturbation theory in r²SCAN+rVV10 by our DFT code, on a shifted 2×2×2 mesh, with the ions' part from the harmonic modes at Γ. One soft mode can dominate that part in a cell.", "known_error": "These weren't themselves checked against measurements. In 356 oxide cells both constants were a median 2% above those of a method in VASP, whose static constant erred by about 25% against measured oxides. That one was 1.6 to 1.8 times too high for five of nine films with much La or Zr, and only 0.4 to 0.6 of the four highest measured constants, those of Nb₂O₅, SrTa₂O₆, LaLuO₃ and a bismuth borate.", "electronic_dielectric_constant": 3.98, "static_dielectric_constant": 15.8, "mean_born_charges_e": {"Ge": 4.0, "Nb": 5.84, "O": -2.37, "Ta": 6.19, "Ti": 4.82}}, "run_times": ["r²SCAN+rVV10 relaxation, perturbation theory with a field and Allen–Feldman sums in our DFT code (102 atoms): 623 s on 16 vCPUs (AMD EPYC)."]}